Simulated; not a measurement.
{"formula": "C6H6CuN5", "space_group": "Pmmn", "property": "dielectric response", "method": {"name": "r²SCAN perturbation theory for the field, and r²SCAN+rVV10 finite displacements for the vibrations, at 0 K", "program": "dft", "known_error": "In our tests against measurements, in r²SCAN, electronic permittivities under 5, in transition metals' compounds, were typically 10% off (4 crystals), and static ones under 20 were 4% off (85, mostly measured at room temperature), but no tested crystal was molecular or hydrogen-bonded."}, "notes": ["Harmonic stretches of bonds to H lie several per cent above the real ones.", "Our six compounds of Cu had electronic permittivities 15 to 38% too high.", "Any group that turns in the real crystal, and would add to the static permittivity, is held here in one orientation.", "The indices and the reflectance, at normal incidence, hold well below the gap and above the vibrations, and the polarisability is by Clausius and Mossotti's relation. A single permittivity is a mean over directions, and the single index and the reflectance follow from the mean electronic permittivity. The principal indices are listed lowest first, and the birefringence is their spread.", "Tensors have x along a and y in the plane of a and b, and a Born tensor is that of the atom at its site's listed position, with a row for each direction of the field. An element's sites are numbered in the structure's order.", "The listed frequencies are harmonic, at Γ and transverse, with each degenerate set given once. Stability away from Γ wasn't calculated.", "The remaining notes are on the crystal's structure and ground state.", "The gap in r²SCAN+rVV10 is typically 20 to 30% too narrow, by our tests."], "caution": "Some of these results are doubtful; see the notes after them.", "structure": {"origin_choice": 2, "cell": {"a": 7.444, "b": 10.168, "c": 5.455}, "sites": [["Cu", "2a", 0.25, 0.25, 0.1265], ["C", "4e", 0.25, 0.0363, 0.526], ["C", "4e", 0.25, 0.5452, 0.7416], ["C", "4f", 0.5994, 0.25, 0.8174], ["N", "2b", 0.25, 0.75, 0.3016], ["N", "4e", 0.25, 0.1029, 0.3545], ["N", "4f", 0.041, 0.25, 0.913], ["H", "4e", 0.25, 0.0177, 0.9043], ["H", "8g", 0.1303, 0.6073, 0.7431]], "relaxed_in": "r²SCAN+rVV10", "starting_structure": "a measured one from the Crystallography Open Database"}, "values": {"static_permittivity": 3.82, "electronic_permittivity": 2.83, "ionic_permittivity": 0.99, "refractive_index": 1.68, "principal_refractive_indices": [1.599, 1.672, 1.772], "birefringence": 0.173, "reflectance_below_the_gap": 0.065, "electronic_polarisability_Å3_per_formula_unit": 18.7, "static_permittivity_tensor": [[5.23, 0, 0], [0, 3.01, 0], [0, 0, 3.23]], "electronic_permittivity_tensor": [[3.14, 0, 0], [0, 2.56, 0], [0, 0, 2.8]], "born_charges_e": [{"site": "Cu", "mean": 0.2, "tensor": [[0.34, 0, 0], [0, 0.02, 0], [0, 0, 0.23]]}, {"site": "C1", "mean": 0.22, "tensor": [[0.15, 0, 0], [0, 0.11, 0.13], [0, 0.02, 0.4]]}, {"site": "C2", "mean": -0.13, "tensor": [[-0.02, 0, 0], [0, -0.11, -0.13], [0, -0.1, -0.26]]}, {"site": "C3", "mean": 1.18, "tensor": [[2.85, 0, -1.27], [0, 0.27, 0], [-0.58, 0, 0.41]]}, {"site": "N1", "mean": -1.73, "tensor": [[-3.87, 0, 0], [0, -0.45, 0], [0, 0, -0.87]]}, {"site": "N2", "mean": -0.2, "tensor": [[-0.43, 0, 0], [0, 0.03, -0.46], [0, -0.33, -0.2]]}, {"site": "N3", "mean": -0.69, "tensor": [[-1.23, 0, -0.22], [0, -0.45, 0], [0.15, 0, -0.38]]}, {"site": "H1", "mean": 0.15, "tensor": [[0.18, 0, 0], [0, 0.14, 0.09], [0, 0.15, 0.14]]}, {"site": "H2", "mean": 0.11, "tensor": [[0.13, 0.02, -0.04], [0, 0.11, -0.01], [-0.09, -0.03, 0.1]]}], "infrared_active_frequencies_cm-1": [60, 67, 106, 107, 131, 140, 144, 157, 169, 188, 193, 249, 251, 283, 284, 385, 402, 407, 493, 504, 669, 959, 962, 983, 1031, 1035, 1049, 1374, 1384, 1387, 1430, 1433, 1446, 2254, 2295, 2303, 2313, 3012, 3013, 3091, 3093, 3106], "permittivity_that_each_adds": [0.5, 0.0, 0.01, 0.0, 0.04, 0.0, 0.01, 0.1, 0.12, 0.07, 0.01, 0.0, 0.01, 0.0, 0.01, 0.0, 0.0, 0.0, 0.01, 0.01, 0.0, 0.0, 0.0, 0.01, 0.0, 0.0, 0.0, 0.02, 0.0, 0.0, 0.0, 0.0, 0.0, 0.04, 0.0, 0.0, 0.0, 0.0, 0.0, 0.0, 0.0, 0.0], "other_optical_frequencies_cm-1": [24, 38, 38, 41, 76, 79, 79, 91, 96, 98, 106, 113, 117, 119, 132, 134, 153, 156, 160, 165, 185, 192, 238, 245, 283, 287, 386, 395, 397, 400, 407, 493, 507, 513, 514, 669, 959, 960, 981, 1030, 1034, 1044, 1046, 1051, 1374, 1381, 1382, 1431, 1437, 1440, 1444, 1449, 2256, 2294, 2301, 2310, 3012, 3013, 3091, 3092, 3106, 3106, 3107], "highest_polar_longitudinal_frequency_cm-1": 3107}, "ground_state": {"method": "r²SCAN+rVV10", "program": "dft", "energy_above_hull_meV_per_atom": 281, "magnetic_order": "none"}, "notes_on_the_results": {"notes": ["Of the 0.99 that the ions add to the mean permittivity, 0.50 comes from the vibration at 60 cm⁻¹ (kinetic energy 58% C, 19% Cu and 17% H), 0.12 from that at 169 cm⁻¹ (46% N, 28% Cu and 19% C) and 0.10 from that at 157 cm⁻¹ (57% C, 22% H and 21% N). The polar vibrations' mean frequency, weighted by what each adds and taken over inverse squares, is 80 cm⁻¹.", "The lowest optical vibration's kinetic energy is 44% Cu, 38% N and 17% C, and the highest one's 91% H.", "The lowest vibration at Γ, at 24 cm⁻¹, is too near zero to tell whether the crystal would distort.", "The structure's symmetry forbids piezoelectricity.", "The remaining notes are on the crystal's structure and ground state.", "Its volume ends 6% smaller than in the measured structure from which it began. The calculation leaves out thermal and zero-point expansion."]}, "run_times": {"this_property": ["r²SCAN+rVV10 finite-difference Γ-point phonons with their ground state (36 atoms, 24 k-points): 1.9 min on 16 vCPUs (AMD EPYC).", "r²SCAN DFPT permittivity and Born charges with their ground state (36 atoms, 24 k-points, further k-points of its own for the field's response): 18 s on 16 vCPUs (AMD EPYC).", "Together these used 35 vCPU-minutes."]}}